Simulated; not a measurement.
{"property": "capture of carriers at a defect's level", "host": "β-Ga₂O₃", "formula": "Ga2O3", "space_group": "C2/m", "defect": "Mg on a site of Ga next to a vacancy of O", "symbol": "Mg_Ga–v_O", "level": "(+1/0)", "lies_on": "site 1 of O's 3 kinds (3 Ga at a mean 1.91 Å in the crystal) and site 2 of Ga's 2 kinds (6 O at a mean 2.00 Å in the crystal)", "series": ["Capture at the levels of Mg_Ga–v_O in β-Ga₂O₃", "Capture at the (+1/0) level of Mg_Ga in β-Ga₂O₃, alone and with a neighbouring defect", "Capture at the (+1/0) level of v_O in β-Ga₂O₃, alone and with a neighbouring defect"], "method": "Every value is calculated by DFT, and not measured, in our plane-wave PAW DFT code. Each is under its method's name: the screened hybrid HSE06; DD-r²SCAN, which is r²SCAN with a share of 1/ε∞ = 0.265 of unscreened exact exchange; the middle-range hybrid HISS; or plain r²SCAN, whose gap is too narrow. The cell has 170 sites, on r²SCAN's lattice, with one mean-value k-point and smooth cutoffs centred on 510 eV (HSE06 and HISS) and 540 eV (DD-r²SCAN and r²SCAN). Each charge's start came from a search of many sites, shapes and spins in r²SCAN and HSE06, on an earlier build. HSE06 relaxed those starts. To find two states that a downhill path joins, one charge's structure is then given the other charge and relaxed. Each method relaxed both states at those spins, and followed each along the line through the minima, with closed shells kept unpolarised. Lower electronic states were searched for at both minima's structures, and not at the other points. The points take a looser SCF tolerance than the default, which moved a test's energy by under 0.2 meV. Where the carrier leaves its orbital on the defect, the difference of the two curves is extended as a straight line. Levels have Kumagai and Oba's correction (Phys. Rev. B 89, 195205), and count from that method's own band edges. The ions beyond the cell are added, as a second vibration that a point charge displaces, to the relaxation energies, Huang–Rhys factors, light, barriers and cross-sections. Cross-sections follow Alkauskas, Yan and Van de Walle (Phys. Rev. B 90, 075202), on each method's anharmonic curves. All take HSE06's electron–phonon coupling with the bands within 26 meV of the edge, uncorrected for the cell's charge, and a point charge's Sommerfeld factor at HSE06's harmonic mean mass. That analysis is by our own code. There is no spin–orbit coupling, dispersion term, vibrational entropy or narrowing of the gap by vibrations.", "lab_check": {"result": "This kind missed most of the marks that were set before it was compared with measurements. Only its levels passed. The figures are HSE06's, mostly for Si, Ge and GaN, and no gate oxide or silicon nitride was checked.", "levels": "Passed in HSE06 and DD-r²SCAN, and missed in the other two. 55 of 57 were found, and missed by 0.13 eV on average (10% of the gap), and by up to 0.67. DD-r²SCAN's missed by 0.13, HISS's by 0.18 and r²SCAN's by 0.28. Differences within a host missed by 0.14 eV, which is 90% of their mean size, though those over 0.2 eV had the right sign in 93% of pairs. The only three in oxides (Ga₂O₃ and ZnO) were all about 0.4 eV too shallow (34 to 71% of their depth). HSE06's gaps of GaN and AlN are 8% too narrow, and the other hybrids' 5 to 16% too wide. Oxides' gaps may be further off.", "relaxation_energies": "Missed. 20 were too large by 0.17 eV on average (53% of the measured mean), as an offset and not a factor, and the other hybrids' were larger still. In GaN about 0.07 eV of that comes from how the measured ones are defined. Changes within a host were good to 28%, and those over 0.1 eV had the right sign in 96% of pairs. Ten phonon energies were 37% too low, largely as they leave out the ions beyond the cell.", "light": "Missed. All 16 energies were too low, by 0.45 eV on average (17%; DD-r²SCAN's missed by 12% and HISS's by 11%) and by up to 1.3 in ZnO, though changes over 0.2 eV within a host all had the right sign. Ten widths in GaN were within 11% on average, but their order was unreliable.", "cross_sections": "Missed badly. 30 of 44 got a value. The 16 that release under three times their relaxation energy were off by a median factor of 10, and by up to 10⁵. The other 14 were off by a median factor of about 6,000, and by up to 10¹⁰ or more, nearly all too low, as were all 7 at attractive centres.", "barriers": "Missed. The cross-sections' own had a value for only 11, which missed by 0.02 eV on average, or as much as their size. Of the 16 classical barriers on the curves, 8 were under 0.1 eV, and the rest were 0.12 to 2.3 eV. So a high barrier or a small cross-section here doesn't show that the real capture is slow."}, "known_error": "A random sample, of 69 levels of 25 defects, was repeated in HSE06 in a cell about twice as large, at one k-point. In gaps over 2 eV the levels moved by 0.3% of the gap on average, the relaxation energies by 1.5% of their mean and the barriers by 5% of theirs. In narrower gaps those were 1.3%, 7% and 27%, the last mostly in a few cases. Cross-sections typically moved under twofold, but at worst by over 10⁵ (in Ge). By the later, fuller set of those repeats, about one in nine distances between the minima, and one in seven Huang–Rhys factors, moved by 10% or more. Searching 26 crossings in all coordinates changed their barriers by about 20% of their mean, and lowered 5 by over 0.1 eV. In a small cell, VASP's HSE06 repeated 172 sums of the two relaxation energies to 0.3% of their mean in the wider gaps, and to 0.5% in the narrower. In one more it ended in another electronic state, and was 55% higher. A barrier that rests on an extended curve is rough. Searching 61 defects again, with three times the random moves, found a lower state at 7 of their 183 stable charges (4%).", "definitions": "Q is the mass-weighted distance along the straight line from the higher charge's minimum (x = 0) to the lower's (x = 1). A charge's relaxation energy is its energy at the other's structure above its own minimum. Its phonon energy is from the cell's curvature along Q about that minimum, and its Huang–Rhys factor counts the phonons in its relaxation. A barrier on the curves is the least classical energy at which the two states meet, with the carrier at its band's edge. Tunnelling or a crossing off the line can make a real activation energy far lower, and a repulsive centre's field adds to it. Marcus's is (released − λ)²/4λ, for the mean relaxation energy λ, where the two are within twofold. A capture is inverted if it releases more than the final charge's relaxation energy. Light's energies are vertical ones, between the level and that band's edge. They're given where they lie in the gap and both charges keep the carrier on the defect, and don't show that it glows. A width is at half height, for a Gaussian. It takes one vibration along the line for all those in the cell, and so is narrower than they would give wherever soft and stiff ones both take part. A cross-section is for direct capture by many phonons alone, into one final structure, and is the coefficient over √(3kT/m), with the density-of-states mass. It leaves out capture through excited or hydrogen-like states, other vibrations, Auger capture and light, so a real one can be far larger. The carrier is taken to be in its band, though many oxides trap holes by themselves. A host's atom between the sites, with an empty site beside it, has sometimes just swung aside by about 1 Å, with its bonds whole. A small v is a vacancy.", "notes_with_values_in_HSE06_unless_they_name_another_method": ["In this host HSE06 traps a hole with no defect, about 0.24 eV from its band's edge. So a defect binds one only by as much as its level is deeper than that.", "Some of these results are doubtful; see the notes after them."], "band_gap_eV": {"HSE06": 4.21, "DD-r²SCAN": 5.54, "HISS": 5.39, "r²SCAN": 3.02}, "level_above_valence_band_eV": {"HSE06": 3.44, "DD-r²SCAN": 4.13, "HISS": 4.15, "r²SCAN": 2.45}, "distance_between_the_minima_u½Å": {"HSE06": 9.18, "DD-r²SCAN": 8.73, "HISS": 8.14, "r²SCAN": 9.38}, "longest_move_of_an_atom_Å": {"HSE06": 1.03, "DD-r²SCAN": 0.99, "HISS": 0.92, "r²SCAN": 1.06}, "part_of_each_relaxation_energy_from_ions_beyond_the_cell_eV": 0.3, "states": [{"charge": 1, "net_spin_μB": 0, "structure_in_HSE06": "One Ga lies between the sites, with 3 O at 1.79 to 1.80 Å. One Mg lies on a 6-fold site of Ga, with 5 O at 1.95 to 2.11 Å. A 4-fold site of Ga is empty, 1.02 Å from the Ga and 3.50 Å from the Mg. A 3-fold site of O is empty, 2.84 Å from the Ga and 2.16 Å from the Mg. The two empty sites are 1.83 Å apart. Those two atoms are 4.36 Å apart.", "relaxation_energy_eV": {"HSE06": 1.89, "DD-r²SCAN": 1.98, "HISS": 2.02, "r²SCAN": 1.74}, "phonon_energy_meV": {"HSE06": 17, "DD-r²SCAN": 16, "HISS": 16, "r²SCAN": 17}, "Huang_Rhys_factor": {"HSE06": 98.0, "DD-r²SCAN": 110.0, "HISS": 110.0, "r²SCAN": 89.0}}, {"charge": 0, "net_spin_μB": 1, "structure_in_HSE06": "One Mg lies on a 6-fold site of Ga, with 5 O at 1.96 to 2.11 Å. A 3-fold site of O is empty, 2.12 Å from the Mg.", "relaxation_is_a_rough_one_from_an_extended_curve_in": "HSE06, DD-r²SCAN, HISS and r²SCAN", "relaxation_energy_eV": {"HSE06": 2.55, "DD-r²SCAN": 2.48, "HISS": 2.31, "r²SCAN": 2.36}, "phonon_energy_meV": {"HSE06": 23, "DD-r²SCAN": 24, "HISS": 24, "r²SCAN": 23}, "Huang_Rhys_factor": {"HSE06": 100.0, "DD-r²SCAN": 95.0, "HISS": 86.0, "r²SCAN": 94.0}}], "electron_capture": {"reaction": "Mg_Ga–v_O(+1) + e⁻ → Mg_Ga–v_O(0)", "centre": "attractive", "energy_released_eV": {"HSE06": 0.76, "DD-r²SCAN": 1.41, "HISS": 1.24, "r²SCAN": 0.57}, "barrier_rests_on_an_extended_curve_in": "HSE06, DD-r²SCAN, HISS and r²SCAN", "Marcus's_barrier_eV": {"HSE06": 0.24, "DD-r²SCAN": 0.07, "HISS": 0.1, "r²SCAN": 0.27}, "absorbed_light_that_frees_the_carrier_eV": {"HSE06": 2.66, "DD-r²SCAN": 3.39, "HISS": 3.26, "r²SCAN": 2.31}, "doubts_on_the_cross_section": "An attractive centre often captures much faster through its hydrogen-like states.", "direct_multiphonon_cross_section_at_300_K_cm²": {"HSE06": 7.1e-18, "DD-r²SCAN": 1.9e-14, "HISS": 9.3e-15, "r²SCAN": 1.1e-18}, "its_range_among_the_hybrids_in_decades": 3.4, "in_HSE06": {"coupling_eV_per_u½Å": 0.12, "coupling_taken_at": "Mg_Ga–v_O(0)", "Sommerfeld_factor_at_300_K": 7.7, "coefficient_at_300_K_cm³_per_s": 1.6e-10, "cross_section_cm²": {"150 K": 2.1e-22, "450 K": 2.5e-16}, "its_activation_energy_near_300_K_eV": 0.28}}, "hole_capture": {"reaction": "Mg_Ga–v_O(0) + h⁺ → Mg_Ga–v_O(+1)", "centre": "neutral", "energy_released_eV": {"HSE06": 3.44, "DD-r²SCAN": 4.13, "HISS": 4.15, "r²SCAN": 2.45}, "Marcus's_barrier_eV": {"HSE06": 0.17, "DD-r²SCAN": 0.41, "HISS": 0.46, "r²SCAN": 0.02}, "emitted_light_eV": {"HSE06": 1.55, "DD-r²SCAN": 2.15, "HISS": 2.13, "r²SCAN": 0.71}, "its_width_at_0_K_eV": {"HSE06": 0.49, "DD-r²SCAN": 0.51, "HISS": 0.52, "r²SCAN": 0.46}, "doubts_on_the_cross_section": "In r²SCAN the curves cross close to the minimum at which the coupling was taken, where a coupling that is linear in the move vanishes, so the cross-section may be off tenfold or more, mostly by being too small.", "direct_multiphonon_cross_section_at_300_K_cm²": {"HSE06": 1.2e-22, "DD-r²SCAN": "under 1e-24", "HISS": "under 1e-24", "r²SCAN": 2.3e-18}, "in_HSE06": {"coupling_eV_per_u½Å": 0.006, "coupling_taken_at": "Mg_Ga–v_O(0)", "Sommerfeld_factor_at_300_K": 1.0, "coefficient_at_300_K_cm³_per_s": 7e-16, "cross_section_cm²": {"150 K": 7.7e-24, "450 K": 1.3e-21}, "its_activation_energy_near_300_K_eV": 0.14}}, "agreement_between_methods": {"the_level_lies": {"in the gap's upper half": "HSE06, DD-r²SCAN, HISS and r²SCAN"}, "the_lower_barrier_on_the_curves_is": {"the electron's": "HSE06, DD-r²SCAN and HISS", "the hole's": "r²SCAN"}, "the_electron's_capture_is": {"not inverted": "HSE06, DD-r²SCAN, HISS and r²SCAN"}, "the_hole's_capture_is": {"inverted": "HSE06, DD-r²SCAN, HISS and r²SCAN"}, "range_of_λ_among_the_hybrids_as_percent_of_its_mean": 3}, "atoms_in_HSE06": {"orbital_that_takes_the_carrier": "By Löwdin's projections at x = 0.56 and one k-point, which can make like atoms differ, it has 31% on Ga1 (mostly p) and 11% on Ga2 (mostly p), and 10% on the half of the atoms that is furthest from the defect.", "bonds_and_near_distances_that_change_most_Å_from_+1_to_0": ["Ga1–Ga2 4.489 → 3.514", "Ga1–Mg1 4.363 → 3.443", "Ga6–O11 2.126 → 2.011", "Ga1–O3 1.801 → 1.880", "Ga4–O9 2.012 → 1.934", "O10–Ga5 2.007 → 1.938", "Ga2–Mg1 3.366 → 3.304", "Ga3–O12 1.764 → 1.826", "Ga1–O1 1.789 → 1.844"], "shortest_distances_between_a_vacancy's_neighbours_Å": ["Ga–Mg 3.37 → 3.30 (3.04 in the perfect crystal)", "Ga–Ga 4.49 → 3.51 (3.30 in the perfect crystal)"], "columns": "atom | place at x = 0, in Å from the defect's middle | move to x = 1, in Å | moments at x = 0 and 1, in μB | Bader charges likewise", "about_those_places": "The cell is periodic, and some of these atoms lie nearer to each other, or to the defect's middle, by their images in the next cell than by these places."}, "curves_in_HSE06": {"columns": "x | Q in u½Å | the cell's energy in eV above its own minimum, of Mg_Ga–v_O(+1) | of Mg_Ga–v_O(0). Brackets mark a point that the curve leaves out, as one charge's electrons are changing their state there or before it, and a dash one that wasn't obtained.", "points": ["-0.67 | -6.10 | 2.655 | (3.716)", "-0.53 | -4.85 | 1.447 | (2.518)", "-0.38 | -3.50 | 0.642 | (1.717)", "-0.25 | -2.33 | 0.244 | (1.320)", "0.00 | 0.00 | 0.000 | (1.060)", "0.11 | 1.02 | 0.029 | (1.065)", "0.22 | 2.04 | 0.101 | (1.081)", "0.33 | 3.06 | 0.197 | (1.056)", "0.44 | 4.08 | 0.313 | (0.942)", "0.56 | 5.10 | 0.452 | 0.738", "0.67 | 6.12 | 0.629 | 0.485", "0.78 | 7.14 | 0.865 | 0.242", "0.89 | 8.16 | 1.183 | 0.066", "1.17 | 10.69 | 2.410 | 0.162", "1.32 | 12.07 | 3.338 | 0.600", "1.48 | 13.61 | 4.525 | 1.379", "1.67 | 15.36 | 5.988 | 2.550"]}, "host_crystal": {"primitive_cell_Å": ["0.0000 3.0398 0.0000", "-1.3888 0.0000 5.6410", "6.1283 -1.5199 0.0022"], "supercell_matrix": [[-2, -2, -1], [-4, 1, 0], [1, -1, -2]], "nearest_image_Å": 12.6, "means_over_directions_in_r²SCAN": {"optical_permittivity": 3.78, "static_permittivity": 11.0, "mean_longitudinal_optical_phonon_meV": 80}, "masses_of_one_band_and_valley_in_HSE06": {"electron": {"density_of_states": 0.27, "harmonic_mean": 0.27}, "hole": {"density_of_states": 3.7, "harmonic_mean": 3.6}}}, "notes_on_the_results": {"notes_with_values_in_HSE06_unless_they_name_another_method": ["Mg_Ga–v_O(0) is never the lowest charge (a negative U), by at least 0.44 eV: +1 and -1 are equal at 3.02 eV from the valence band's edge, though their lowest states and its own aren't all on one kind of site.", "When the lowest Mg_Ga–v_O(+1) was given an electron, it relaxed to a state 0.28 eV above the lowest Mg_Ga–v_O(0), which lies on site 1 of O's 3 kinds (3 Ga at a mean 1.91 Å in the crystal) and site 2 of Ga's 2 kinds (6 O at a mean 2.00 Å in the crystal).", "In HSE06, DD-r²SCAN, HISS and r²SCAN an atom moves by over 0.6 Å, so one straight vibration describes the change only roughly."]}, "run_times": ["HSE06 relaxation and search for lower electronic states in our DFT code, 4 runs (169 atoms): 25 to 41 s each on one H100.", "HSE06 in our DFT code: both charges' relaxations, the points of both curves, and the searches for lower electronic states (169 atoms): 268 s on one H100.", "HSE06 relaxation of the perfect supercell, and band edges in the primitive cell, in our DFT code (170 atoms): 19 s on one H200.", "HSE06 electron–phonon couplings with the band edges in our DFT code (169 atoms): 119 s on one H100.", "DD-r²SCAN in our DFT code: both charges' relaxations, the points of both curves, and the searches for lower electronic states (169 atoms): 288 s on one H100.", "DD-r²SCAN relaxation of the perfect supercell, and band edges in the primitive cell, in our DFT code (170 atoms): 17 s on one H200.", "HISS in our DFT code: both charges' relaxations, the points of both curves, and the searches for lower electronic states (169 atoms): 278 s on one H100.", "HISS relaxation of the perfect supercell, and band edges in the primitive cell, in our DFT code (170 atoms): 51 s on one H200.", "r²SCAN in our DFT code: both charges' relaxations, the points of both curves, and the searches for lower electronic states (169 atoms): 1,155 s on 32 vCPUs (AMD EPYC 9755).", "r²SCAN relaxation of the perfect supercell, and band edges in the primitive cell, in our DFT code (170 atoms): 20 s on 32 vCPUs (AMD EPYC)."]}